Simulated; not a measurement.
{"formula": "Ca2Ge7O16", "space_group": "P-4b2", "property": "point defect", "of": {"defect": "Sb on Ge's site", "site": ["Ge", "8i", 0.0666, 0.1875, 0.4904]}, "method": {"name": "HSE06 supercell at one k-point, with the atoms relaxed from where r²SCAN left them after a search in PBEsol, and corrected for its size, with r²SCAN's changes of energy in a larger supercell of 200 atoms", "program": "VASP 6.6.1, with our DFT code for the band gap and the permittivities, and pydefect 0.10.1 for the correction", "known_error": "Twenty donors' levels were 0.13 eV from measured ones on average, but the eight deeper than 0.1 eV were 0.3 off and the worst 1.2; those tests had no larger supercell and no relaxation in the hybrid."}, "notes": ["Only the nearest neighbours are listed, so longer bonds may be left out. An element's sites are numbered in the order in which the structure lists them.", "The remaining notes are on the crystal's structure and ground state.", "The gap in r²SCAN is typically 20 to 30% too narrow, by our tests."], "caution": "Some of these results are doubtful; see the notes after them.", "values": {"host_band_gap_eV": 5.1, "stable_charges": [1, -1], "transition_levels": [{"charges": "+1/-1", "above_valence_band_eV": 3.82, "below_conduction_band_eV": 1.28}]}, "structure": {"cell": {"a": 11.372, "c": 4.651}, "sites": [["Ca", "4g", 0.1648, 0.6648, 0], ["Ge", "2d", 0, 0.5, 0.5], ["Ge", "4g", 0.3664, 0.8664, 0], ["Ge", "8i", 0.0666, 0.1875, 0.4904], ["O", "8i", 0.001, 0.3833, 0.2519], ["O", "8i", 0.0279, 0.2806, 0.7759], ["O", "8i", 0.0678, 0.8598, 0.3387], ["O", "8i", 0.1698, 0.2343, 0.2311]], "relaxed_in": "r²SCAN", "starting_structure": "a measured one from the Crystallography Open Database"}, "ground_state": {"method": "r²SCAN", "program": "our DFT code", "energy_above_hull_meV_per_atom": 2, "magnetic_order": "none"}, "notes_on_the_results": {"notes": ["Charges from +1 to −1 were calculated, in a supercell of 100 atoms whose images lie 9.3 Å apart. There, at one mean-value k-point, away from Γ, VASP relaxed 40 defect structures with PBEsol, and then, with r²SCAN, the best at each charge that the defect held. A relaxation stops, often at its first step in the second functional, once it is predicted to gain under 4 meV more in the first or 8 meV in the second, and that gain is counted. One that runs out of steps may have up to 50 meV left. The size correction (after Kumagai and Oba) uses a static permittivity of 9.4 to 9.6 by axis. Each of three sites of Ge had its own search through the charges. The numbers here are for the site Ge3, on which the defect costs least in r²SCAN, to within 0.05 eV, at a charge of −1.", "VASP then relaxed the perfect cell and three of the defect's structures in HSE06, on the same lattice. The perfect cell's atoms moved by up to 0.02 Å, which gained 0.05 eV, and the defect's structures were given the same moves beforehand. The valence-band top is the perfect cell's highest level, moved by r²SCAN's step from its k-point to the true top. The gap of 5.10 eV is HSE06's by our DFT code on r²SCAN's structure, plus the 0.05 eV by which relaxing widened it at the cell's k-point.", "With r²SCAN, VASP also relaxed the states that are stable or nearly so in a larger supercell, of 200 atoms whose images lie 14.7 Å apart, and corrected them likewise. That changed their energies by 0.00 eV at +1, 0.00 eV at 0 and −0.01 eV at −1. HSE06 wasn't run in that cell, and its energies at those charges are given the same changes.", "As the Fermi level rises through the gap, the defect's charge goes from +1 to −1. (+1/−1) lies 3.82 eV above the valence-band top and 1.28 eV below the conduction-band bottom. It takes more than one electron at once (negative U), and there the charge 0 lies 0.14 eV higher.", "Counting from the valence-band top, the study from r²SCAN's energies, in HSE06's gap of 5.05 eV on r²SCAN's structure, has (+1/−1) at 3.73 eV.", "At a charge of +1, it has 5 O at 1.87 to 2.18 Å, where Ge had 4 O at 1.75 to 1.78 Å. At a charge of −1, it has 4 O at 1.98 to 2.22 Å, where Ge had 4 O at 1.75 to 1.78 Å, and lies 0.3 Å off the site, and one O atom has moved 0.8 Å away from the defect's site.", "The defect's own relaxation in HSE06 gained 0.01 eV at +1, 0.01 eV at 0 and 0.02 eV at −1.", "The following capture's numbers are only for information, and aren't settled, since one of its two states isn't counted as stable. At a charge of −1 the defect can capture a hole from the valence-band top, which frees 3.68 eV. The atoms then move, by 4.4 amu^½ Å in mass-weighted distance, and give 1.60 eV to phonons, so the emission peaks at 2.09 eV. Of that relaxation, 0.35 eV is the correction for the cell's size, mostly for the ions' polarisation beyond it. The motion and its forces are only those within the cell. By the forces that set off that motion, the phonons' mean energy is 56 meV, and so the Huang–Rhys factor is 28. That makes the band 0.71 eV wide at half its height in the cold, and 0.79 eV at 300 K. The two states' parabolas cross 0.68 eV up, which is the classical barrier to capture without light. Any error in HSE06's gap passes into these energies. This capture is at the level (0/−1), 3.68 eV above the valence-band top and 1.42 eV below the conduction-band bottom. That isn't among the levels above, since the state at a charge of 0 misses being stable by 0.14 eV where it comes nearest. In that state, with one unpaired electron and 88% of the atoms' spin on one Sb and three O, it has 4 O at 1.92 to 2.02 Å, where Ge had 4 O at 1.75 to 1.78 Å.", "The levels on the other sites are only for information, and are from r²SCAN's energies in the first supercell, counted from HSE06's valence-band top. On Ge2 it costs 0.57 eV less in mid-gap, and has (+1/0) at 4.13 eV; (0/−1) unsettled at 4.46 eV. On Ge1 it costs 0.26 eV more in mid-gap, and has (+1/0) at 4.09 eV; (0/−1) unsettled at 4.93 eV.", "HSE06 often makes so wide a gap too narrow, by a few tenths of an eV or, in the widest, by over 2 eV, so levels may lie further from one edge or both than is given, and one just inside the true gap may be missed."]}, "run_times": {"this_property": ["Our DFT code, r²SCAN single point (50 atoms, 16 k-points): 20 s on 4 vCPUs (AMD EPYC).", "Our DFT code, HSE06 single point with band energies (50 atoms, 8 k-points, bands at 3 k-points): 2.9 min on 16 vCPUs (AMD EPYC).", "Our DFT code, r²SCAN single point with band energies (50 atoms, 32 k-points, bands at 4 k-points): 15 s on 16 vCPUs (AMD EPYC).", "Our DFT code, r²SCAN DFPT Γ-point phonons, permittivity and Born charges with their ground state (50 atoms, 16 k-points, further k-points of its own for the field's response): 3.5 min on 16 vCPUs (AMD EPYC).", "pydefect, finite-size charge corrections, 55 runs: 2 to 7 s each on 4 vCPUs, summing to 3.2 min.", "Its runs, timed or not, include those on the perfect crystal, and the semilocal search for the defect's structures."]}}